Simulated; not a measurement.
{"formula": "Ba(AsF6)2", "space_group": "P1", "property": "band gap", "method": {"name": "HSE06, without phonons or spin–orbit coupling, but for the values that name the coupling", "program": "dft"}, "notes": ["Coordinates of k are in the reciprocal axes of the conventional cell."], "caution": "The crystal's structure or ground state is in some doubt; see the notes after the results.", "values": {"band_gap_eV": 8.06, "gap_type": "indirect", "valence_top_at": "zone-boundary point k = (0, 0.5, −0.5)", "conduction_bottom_at": "Γ", "least_direct_gap_eV": 8.1, "least_direct_gap_at": "Γ", "band_gap_with_spin_orbit_eV": 8.06}, "structure": {"cell": {"a": 4.907, "b": 5.307, "c": 9.508, "alpha": 89.7, "beta": 104.37, "gamma": 117.48}, "sites": [["Ba", "1a", 0, 0, 0], ["As", "1a", 0.2495, 0.5433, 0.7354], ["As", "1a", 0.3627, 0.6747, 0.2629], ["F", "1a", 0.0426, 0.512, 0.0935], ["F", "1a", 0.3313, 0.8524, 0.8504], ["F", "1a", 0.1953, 0.2412, 0.6461], ["F", "1a", 0.1375, 0.4071, 0.348], ["F", "1a", 0.1862, 0.8836, 0.2862], ["F", "1a", 0.6294, 0.7476, 0.7139], ["F", "1a", 0.4489, 0.4612, 0.9035], ["F", "1a", 0.562, -0.0669, 0.1511], ["F", "1a", 0.5146, 0.4653, 0.2059], ["F", "1a", 0.676, 0.8453, 0.4116], ["F", "1a", 1.0668, 0.6446, 0.5895], ["F", "1a", 0.9018, 0.3549, 0.7907]], "relaxed_in": "r²SCAN+rVV10", "starting_structure": "a guess, made by putting other elements into another crystal's structure, and relaxing or resizing it with learned potentials"}, "ground_state": {"method": "r²SCAN+rVV10", "program": "dft", "energy_above_hull_meV_per_atom": 0, "band_gap_eV": 6.42, "magnetic_order": "none"}, "notes_on_the_results": {"notes": ["Spin–orbit coupling doesn't change the gap in r²SCAN on this structure, and so is taken not to change HSE06's.", "The remaining notes are on the crystal's structure and ground state.", "The crystal's relaxation moved far from the starting structure."], "on_the_method": {"known_error": "In our tests on 19 halides to which it gave over 6 eV, HSE06 was 2 eV narrower than the measured gap on average."}}, "run_times": {"this_property": ["HSE06 single point with band energies (15 atoms, 24 k-points, bands at 5 k-points): 35 s on 16 vCPUs (AMD EPYC).", "r²SCAN single point (15 atoms, 60 k-points): 15 s on 4 vCPUs (AMD EPYC).", "r²SCAN single point (15 atoms, 192 k-points): 17 s on 16 vCPUs (AMD EPYC).", "r²SCAN single point with band energies, 2 runs (15 atoms, 60 k-points): 13 s (bands at 52 k-points) and 22 s (bands at 176 k-points) on 16 vCPUs (AMD EPYC).", "r²SCAN+SOC single point with band energies (15 atoms, 60 k-points, with a search for the band edges over many further k-points): 68 s on 16 vCPUs (AMD EPYC).", "Together these used 42 vCPU-minutes.", "Of these, the runs added for a study of the band edges with spin–orbit coupling (methods run: r²SCAN, r²SCAN+SOC) used 33 vCPU-minutes.", "A calculation may also rest on runs that weren't added for it."]}}